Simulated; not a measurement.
{"material": "amorphous SiO₂/largely crystalline HfO₂ with an oxide layer of 50% Dy and 50% Lu", "family": "dipole layers between amorphous silica and largely crystalline hafnia", "design": {"dopant": "Lu", "codopant": "Dy", "share": 50}, "added_cations_1e14_per_cm2": {"Dy": 3.63, "Lu": 3.63}, "method": "Learned potentials made this structure. NEP89 quenched the two films, and PET-MAD relaxed them, and then, with every mass set to 25 u, melted the middle of the stack at 5000 K, held it at 3200 K for 4.5 ps, cooled it to 1400 K in 9 ps and then to 100 K, and relaxed it. r²SCAN in our DFT code at 500 eV (PAW, Γ point, dipole correction) then relaxed it for up to 12 steps, towards 0.12 eV/Å. Atoms tagged 0 stayed where the potentials put them, and those tagged 2 moved as one body. The undoped stacks' and crystalline oxides' values were calculated beforehand in our DFT code, with the same PAW files. A threshold shift is the vacuum step of a blank, which is the same stack with a layer of HfO₂, less this stack's. The learned potential is poor for open 4f shells, so it melted Y in place of Dy, and only the DFT relaxation tells the two apart. There Dy is trivalent, with its 4f electrons held in the core, so their levels are left out of the gap.", "check_against_measurements": "This method missed its check: for six elements, differences between mean shifts were 0.32 V off, where 0.25 was allowed and predicting no change gives 0.44. That supports a large change's direction, and not its size. The other quantities are unchecked. Measured with Dy alone, in other stacks: about −0.25 V from a 1 nm cap, of which an unknown share reached the interface (Van Elshocht et al., Journal of Vacuum Science and Technology B 27, 209, 2009). No measured shift was compared for Lu.", "limits": "There is no silicon channel, gate metal or fixed charge, and the layer was put at the interface by hand. The potentials have no explicit long-range electrostatics. PET-MAD's energies favour large dipoles more than r²SCAN's do, so it probably exaggerates differences between layers. The slab's free faces can set its gap. The melt's height is fixed by an assumed volume for each oxide, which the added thickness mostly repeats.", "note": "This is one small glass. Its step scatters from glass to glass by 0.6 to 1.2 V, depending on the layer, so only the mean of many is a prediction. A state's shares are as our DFT code divides it among the atoms, and another division would give other shares.", "caution": "Some of these results are doubtful; see the notes after them.", "zero_of_the_shifts": "The blank only adds HfO₂ to HfO₂, which should shift nothing, yet its vacuum step lies 0.26 ± 0.05 V from that of the stack with no layer, for an unknown cause. So the zero of these shifts is unsure by about that much, and those from the blank were mostly more negative than the measured ones.", "threshold_shift_of_all_cells_V": {"mean": -0.386, "standard_error": 0.072, "cells": 128, "mean_from_the_stack_with_no_layer": -0.121}, "r2SCAN": {"vacuum_step_hafnia_less_silica_eV": -1.262, "slab_gap_eV": 4.2, "highest_filled_state_shares": {"O": 0.94, "Si": 0.02, "Hf": 0.02, "Dy": 0.01, "Lu": 0.02}, "lowest_empty_state_shares": {"O": 0.39, "Si": 0.0, "Hf": 0.61, "Dy": 0.0, "Lu": 0.0}, "threshold_shift_V": 0.312, "largest_force_left_eV_per_angstrom": 0.593, "dopants": {"Dy": {"effective_coordination_number": 5.08, "oxygen_bond_angstrom": 2.258, "share_of_its_oxygens_on_Si": 0.47, "share_of_its_oxygens_on_Hf": 0.47}, "Lu": {"effective_coordination_number": 5.32, "oxygen_bond_angstrom": 2.207, "share_of_its_oxygens_on_Si": 0.5, "share_of_its_oxygens_on_Hf": 0.6}}, "Si_O_Si_bridges": 39, "oxygens_on_one_Si": 18, "O_O_bonds": 0}, "structure_from_the_learned_potentials": {"cell_angstrom": [10.5, 10.5, 29.0], "elements": "O O O O Si O O Si O O O Si O O Si O O Si O O O O O O O O O O Si O Si O Si O O Si O Si O O O O Si O Si O O Si O O Si Si Si O O Si O O O O O Si Si O Si Si O Si Si Si O O O O O O O O O O Hf Hf Hf Hf Hf O Hf O O Hf Hf O O O O O O O O Hf O O O Hf Hf O Hf O O Hf Hf O Hf O O Hf O O O O O O Hf O O Hf Hf Hf O O Hf Hf Hf O Hf O O O O O O O O O Dy Dy O Lu Lu O O Dy O Dy O O O Lu Lu O O O O O", "tags": "01000010101100001000110010110110011101110110101010101000111111100011011021212121222121112212122222112212122111122221211112211211211122221111122111111111111111111111", "positions_angstrom": [[1.927, 1.31, 7.621], [9.338, 7.892, 15.681], [3.949, 4.829, 5.85], [0.362, 1.265, 5.5], [1.901, 1.433, 5.988], [4.692, 8.739, 5.366], [7.552, 5.648, 12.339], [2.369, 4.428, 5.98], [3.515, 3.492, 12.666], [0.579, 6.617, 7.423], [1.114, 3.583, 11.769], [5.681, 2.982, 15.16], [9.398, 4.539, 7.201], [5.057, 4.369, 8.05], [8.849, 8.543, 6.045], [2.846, 0.21, 5.473], [0.084, 9.23, 11.927], [0.757, 1.27, 8.737], [10.086, 7.746, 5.324], [2.122, 8.178, 5.844], [9.946, 5.194, 15.31], [9.072, 4.087, 10.942], [7.41, 8.107, 5.412], [7.438, 3.297, 8.426], [6.017, 1.4, 15.021], [5.612, 6.641, 6.659], [4.788, 7.924, 9.49], [2.429, 8.561, 10.859], [5.364, 5.053, 6.619], [1.803, 1.409, 13.189], [4.575, 1.231, 10.63], [6.166, 9.104, 7.484], [8.04, 3.655, 6.949], [4.713, 8.466, 12.137], [0.376, 5.1, 9.542], [9.048, 7.922, 9.276], [9.86, 1.13, 7.933], [10.126, 3.553, 15.538], [5.108, 0.842, 12.083], [0.426, 2.564, 9.59], [2.357, 2.89, 5.426], [8.408, 8.915, 10.459], [7.986, 5.313, 10.835], [6.804, 4.389, 6.138], [2.372, 2.523, 12.133], [1.598, 4.3, 7.435], [8.47, 8.184, 13.184], [5.981, 8.136, 6.176], [8.354, 0.186, 12.563], [1.528, 5.65, 5.225], [8.889, 9.282, 12.022], [9.491, 1.085, 6.345], [6.049, 3.694, 9.147], [8.904, 10.156, 5.894], [3.611, 9.394, 7.672], [0.962, 7.053, 5.906], [4.182, 3.346, 15.691], [0.14, 8.049, 9.589], [8.458, 6.454, 9.744], [0.994, 0.016, 9.726], [6.494, 4.803, 10.273], [7.97, 8.064, 14.768], [3.95, 7.841, 10.871], [8.875, 8.168, 7.619], [4.966, 9.235, 8.562], [0.256, 5.11, 7.939], [3.57, 6.321, 11.277], [0.127, 3.823, 10.522], [3.306, 9.262, 6.072], [0.945, 9.115, 10.505], [4.923, 0.045, 9.538], [8.444, 2.309, 6.125], [2.625, 6.656, 23.713], [0.624, 5.322, 17.939], [2.621, 1.407, 23.716], [0.989, 10.489, 18.054], [6.123, 9.096, 23.772], [2.315, 2.351, 18.625], [4.37, 1.446, 21.762], [9.509, 3.161, 16.966], [9.624, 5.285, 22.242], [4.373, 2.699, 23.346], [0.874, 7.948, 23.343], [9.39, 4.224, 18.6], [7.872, 7.949, 23.343], [9.082, 2.979, 14.422], [0.998, 6.59, 19.528], [0.245, 7.794, 18.125], [7.872, 1.449, 21.761], [0.873, 2.698, 23.344], [4.303, 1.305, 19.586], [2.624, 9.096, 23.775], [2.811, 9.261, 13.814], [0.875, 4.17, 21.955], [0.869, 1.447, 21.76], [2.624, 3.848, 23.773], [9.622, 6.653, 23.714], [7.87, 6.698, 21.759], [4.648, 5.669, 17.862], [1.42, 0.001, 14.558], [6.121, 6.655, 23.713], [9.623, 3.844, 23.767], [2.631, 5.527, 20.132], [2.626, 0.035, 22.247], [0.904, 1.216, 19.62], [6.123, 1.406, 23.716], [6.123, 5.285, 22.242], [6.154, 3.721, 13.789], [5.821, 7.982, 19.357], [7.638, 6.966, 19.554], [6.146, 4.28, 18.174], [7.873, 9.422, 21.956], [6.123, 0.035, 22.246], [9.624, 9.093, 23.767], [6.124, 3.847, 23.77], [8.061, 1.313, 19.558], [4.371, 6.696, 21.756], [7.853, 5.586, 18.112], [2.751, 7.844, 18.916], [9.615, 5.781, 20.087], [6.178, 0.488, 20.005], [4.373, 4.169, 21.956], [4.373, 7.947, 23.344], [4.266, 0.024, 18.088], [1.324, 8.801, 16.027], [7.874, 2.699, 23.344], [2.675, 9.334, 17.474], [2.696, 2.494, 16.673], [4.373, 9.42, 21.957], [10.014, 0.178, 15.246], [0.464, 6.762, 16.325], [4.315, 6.66, 19.602], [9.625, 0.034, 22.244], [0.877, 9.421, 21.957], [2.624, 5.284, 22.243], [7.873, 4.171, 21.954], [6.063, 5.463, 20.074], [7.972, 0.478, 17.75], [2.632, 0.264, 20.214], [4.353, 8.471, 16.499], [2.695, 0.651, 15.971], [9.624, 1.402, 23.716], [0.872, 6.696, 21.759], [8.114, 8.414, 18.346], [5.034, 4.882, 12.257], [6.237, 9.479, 17.66], [3.0, 1.705, 10.805], [8.197, 0.967, 14.489], [4.332, 6.461, 15.906], [7.033, 6.78, 15.066], [6.63, 3.864, 16.216], [4.936, 10.0, 13.655], [9.638, 0.122, 20.115], [2.684, 7.158, 13.272], [5.332, 2.564, 10.014], [4.445, 6.215, 13.864], [1.182, 3.101, 15.599], [9.702, 9.57, 17.245], [7.84, 4.941, 14.344], [9.952, 2.641, 19.659], [7.154, 9.433, 15.178], [4.876, 2.813, 18.481], [7.579, 3.201, 19.108], [2.2, 6.404, 15.389]]}, "structure_after_r2SCAN": {"cell_angstrom": [10.5, 10.5, 29.0], "elements": "O O O O Si O O Si O O O Si O O Si O O Si O O O O O O O O O O Si O Si O Si O O Si O Si O O O O Si O Si O O Si O O Si Si Si O O Si O O O O O Si Si O Si Si O Si Si Si O O O O O O O O O O Hf Hf Hf Hf Hf O Hf O O Hf Hf O O O O O O O O Hf O O O Hf Hf O Hf O O Hf Hf O Hf O O Hf O O O O O O Hf O O Hf Hf Hf O O Hf Hf Hf O Hf O O O O O O O O O Dy Dy O Lu Lu O O Dy O Dy O O O Lu Lu O O O O O", "tags": "01000010101100001000110010110110011101110110101010101000111111100011011021212121222121112212122222112212122111122221211112211211211122221111122111111111111111111111", "positions_angstrom": [[1.927, 1.31, 7.621], [9.5, 8.103, 15.401], [3.949, 4.829, 5.85], [0.362, 1.265, 5.5], [1.901, 1.433, 5.988], [4.692, 8.739, 5.366], [7.582, 5.742, 12.275], [2.369, 4.428, 5.98], [3.5, 3.497, 12.538], [0.579, 6.617, 7.423], [1.126, 3.701, 11.72], [5.845, 3.085, 15.101], [9.398, 4.539, 7.201], [5.057, 4.369, 8.05], [8.849, 8.543, 6.045], [2.846, 0.21, 5.473], [0.174, 9.373, 11.867], [0.757, 1.27, 8.737], [10.086, 7.746, 5.324], [2.122, 8.178, 5.844], [10.337, 5.55, 14.747], [9.042, 4.126, 10.893], [7.41, 8.107, 5.412], [7.438, 3.297, 8.426], [6.36, 1.556, 15.308], [5.612, 6.641, 6.659], [4.885, 7.936, 9.493], [2.505, 8.471, 10.67], [5.364, 5.053, 6.619], [1.755, 1.341, 12.726], [4.568, 1.283, 10.55], [6.166, 9.104, 7.484], [8.04, 3.655, 6.949], [4.749, 8.383, 12.122], [0.371, 5.1, 9.528], [9.091, 7.974, 9.245], [9.86, 1.13, 7.933], [10.404, 3.916, 15.084], [4.909, 0.819, 12.041], [0.376, 2.525, 9.644], [2.357, 2.89, 5.426], [8.481, 9.06, 10.324], [8.005, 5.395, 10.781], [6.804, 4.389, 6.138], [2.379, 2.582, 11.917], [1.598, 4.3, 7.435], [8.508, 8.364, 12.97], [5.981, 8.136, 6.176], [8.465, 0.406, 12.306], [1.528, 5.65, 5.225], [8.953, 9.474, 11.852], [9.491, 1.085, 6.345], [6.075, 3.738, 9.142], [8.904, 10.156, 5.894], [3.611, 9.394, 7.672], [0.962, 7.053, 5.906], [4.303, 3.264, 15.531], [0.176, 8.026, 9.598], [8.493, 6.525, 9.715], [1.067, -0.011, 9.656], [6.532, 4.902, 10.194], [8.111, 8.314, 14.571], [4.013, 7.758, 10.849], [8.875, 8.168, 7.619], [4.966, 9.235, 8.562], [0.256, 5.11, 7.939], [3.698, 6.199, 11.149], [0.095, 3.837, 10.504], [3.306, 9.262, 6.072], [1.04, 9.1, 10.441], [4.957, 0.116, 9.455], [8.444, 2.309, 6.125], [2.961, 7.184, 23.266], [0.905, 5.764, 17.607], [2.957, 1.935, 23.268], [1.424, 11.161, 17.354], [6.459, 9.624, 23.324], [2.66, 2.788, 18.128], [4.706, 1.974, 21.314], [9.727, 3.77, 16.538], [9.96, 5.813, 21.794], [4.71, 3.228, 22.898], [1.21, 8.476, 22.896], [9.671, 4.718, 18.24], [8.208, 8.477, 22.896], [9.26, 3.285, 14.101], [1.303, 7.064, 19.146], [0.449, 8.253, 17.845], [8.208, 1.977, 21.313], [1.21, 3.226, 22.897], [4.589, 1.752, 19.128], [2.96, 9.625, 23.328], [2.553, 8.86, 13.388], [1.211, 4.698, 21.508], [1.205, 1.976, 21.312], [2.96, 4.376, 23.326], [9.958, 7.181, 23.266], [8.207, 7.227, 21.311], [4.946, 6.167, 17.49], [1.3, -0.174, 13.907], [6.458, 7.183, 23.266], [9.96, 4.372, 23.319], [2.972, 6.059, 19.714], [2.962, 0.563, 21.799], [1.263, 1.704, 19.14], [6.459, 1.934, 23.268], [6.459, 5.813, 21.795], [6.39, 3.573, 13.622], [6.085, 8.533, 18.79], [7.924, 7.543, 19.085], [6.412, 4.803, 17.956], [8.209, 9.95, 21.508], [6.459, 0.563, 21.798], [9.96, 9.621, 23.319], [6.46, 4.375, 23.323], [8.418, 1.794, 19.108], [4.707, 7.224, 21.309], [8.152, 6.11, 17.71], [3.054, 8.342, 18.392], [9.928, 6.253, 19.695], [6.489, 0.942, 19.465], [4.709, 4.698, 21.509], [4.709, 8.475, 22.896], [4.389, 0.664, 17.421], [1.392, 9.076, 15.722], [8.21, 3.228, 22.897], [2.971, 9.693, 16.848], [2.736, 2.316, 16.167], [4.709, 9.948, 21.509], [10.095, 0.371, 14.822], [0.708, 7.088, 16.03], [4.609, 7.235, 19.162], [9.961, 0.563, 21.796], [1.213, 9.949, 21.51], [2.96, 5.813, 21.796], [8.209, 4.699, 21.507], [6.394, 6.066, 19.675], [8.377, 1.044, 17.292], [2.927, 0.717, 19.773], [4.598, 8.959, 15.796], [2.89, 0.583, 15.044], [9.96, 1.931, 23.269], [1.208, 7.224, 21.312], [8.353, 9.011, 17.91], [5.162, 4.714, 12.131], [6.556, 10.196, 17.127], [3.025, 1.877, 10.532], [8.297, 1.273, 14.203], [4.87, 6.859, 15.526], [7.078, 7.077, 14.875], [6.646, 4.276, 15.979], [4.55, 9.929, 13.601], [10.017, 0.579, 19.619], [2.634, 6.683, 13.133], [5.444, 2.638, 10.117], [4.556, 6.004, 13.71], [1.375, 3.28, 15.136], [10.0, 9.98, 16.862], [7.924, 5.107, 14.247], [10.294, 3.094, 19.205], [7.417, 9.714, 15.01], [5.195, 3.491, 18.629], [7.92, 3.687, 18.737], [2.528, 6.713, 15.335]]}, "notes_on_the_results": {"known_limit": "Where our DFT code holds a lanthanide's 4f shell in the core, it uses pslibrary's PAW files with an added f projector. That projector was set by agreement with VASP, so a repeat in VASP isn't wholly independent. "}, "run_times": ["melt and quench of 2 cells with the learned potential PET-MAD, 64 runs (164 atoms): 3,044 to 5,144 s each on 4 vCPUs (AMD EPYC).", "r²SCAN relaxation in our DFT code, 128 runs (164 atoms): 127 to 1,263 s each on 16 vCPUs (AMD EPYC, Intel Xeon).", "HSE06 single point in our DFT code, 4 runs (164 atoms): 567 to 900 s each on 16 vCPUs (AMD EPYC)."]}